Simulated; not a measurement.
{"formula": "InVO4", "space_group": "P2/c", "property": "vacancy", "of": {"defect": "In vacancy", "charge": 0}, "method": {"name": "r²SCAN supercell, relaxed in a fixed cell", "program": "dft", "known_error": "In 25 pure metals the vacancy's energy was 0.3 eV from the measured one on average and up to 1.1 eV off, and five vacancies other than O's in compounds with a gap were 0.2 to 1.1 eV too low; no alloy or metallic compound was checked, and of magnetic compounds only two oxides, whose O vacancies were 0.3 and 0.9 eV too high."}, "notes": ["It is in a supercell of 96 atoms that repeats every 11.0 Å.", "In the compound the chemical potential of In is at most its element's, and wherever it is lower, the vacancy costs less by as much.", "Only the neutral defect was calculated, though in a crystal with a gap a charged one may cost less.", "The remaining notes are on the crystal's structure and ground state.", "A real form can lie above another if it is made at high pressure or temperature. DFT can also misrank two forms, as r²SCAN puts rutile above anatase, and hcp Co above bcc.", "The gap in r²SCAN is typically 20 to 30% too narrow, by our tests."], "structure": {"cell": {"a": 4.737, "b": 5.632, "c": 4.942, "beta": 92.15}, "sites": [["In", "2e", 0, 0.2005, 0.25], ["V", "2f", 0.5, 0.6809, 0.25], ["O", "4g", 0.2515, 0.1235, 0.611], ["O", "4g", 0.2897, 0.4032, 0.0441]], "relaxed_in": "r²SCAN", "starting_structure": "a calculated one from the Materials Project"}, "values": {"formation_energy_with_its_atom_put_in_its_element_eV": 7.26, "the_same_with_no_atom_moved_eV": 10.07, "element_as": "tetragonal In (space group I4/mmm)", "change_of_net_moment_muB": 1.0}, "ground_state": {"method": "r²SCAN", "program": "dft", "energy_above_hull_meV_per_atom": 57, "magnetic_order": "none"}, "notes_on_the_results": {"notes": ["Relaxing moves the nearest atoms: 6 O by between 0.61 Å inwards and 0.13 Å outwards. That counts only the distance from the site, and the whole move is up to 1.11 Å. The distances that shorten by 0.4 Å or more, to under 3.6 Å, are 1 O–O from 3.48 to 1.30 Å, 2 O–V from 4.21 to 3.10 Å, 2 O–V from 3.99 to 3.57 Å, 2 O–O from 4.11 to 3.17 Å and 2 O–O from 3.80 to 3.32 Å.", "The crystal's gap in r²SCAN is 1.98 eV, and the vacancy leaves 1.0 electrons in it, about 0.5 eV above the valence band, and 1.0 electrons in it, about 1.1 eV above the valence band, and 1.0 electrons in it, about 1.6 eV above the valence band.", "One In lies 7.0 Å away, about as far as the supercell reaches, yet its bond to one O, which is 5.9 Å from the defect, goes from 2.30 to 2.16 Å. So the distortion may be that of the defect and its copies together, and a lone one's may differ. A learned potential (PET-OMat) gave DFT its first guess. It also pushed the atoms around this vacancy to look for other minima, and the lowest that it reached in that way led DFT to the form that counts. Such a search can miss a still lower one. Four further starting structures for DFT had a new bond between two of the vacancy's anions. Those gave no clearly lower form. Also relaxed: the same site from a starting structure with bonded anions, 0.08 eV higher (its largest move is O's 1.65 Å, its shortest new contact is O–O at 1.30 Å and its highest filled level lies about 0.8 eV above the valence band); the same site from a starting structure with bonded anions, 0.41 eV higher (its largest move is O's 0.75 Å and its shortest new contact is O–O at 1.31 Å); the same site from a starting structure with bonded anions, 0.51 eV higher (its largest move is O's 1.43 Å, its shortest new contact is O–O at 1.30 Å and its highest filled level lies about 0.5 eV above the valence band); the same site from a starting structure with bonded anions, 0.58 eV higher; the same site from its first guess, 1.15 eV higher.", "The remaining notes are on the crystal's structure and ground state.", "The crystal lies 57 meV per atom above another structure of this formula, a measured one (COD 2106117) in space group Cmcm."]}, "run_times": {"this_property": ["The learned potential PET-OMat, relaxations of a supercell with a vacancy (95 atoms, 1 defect position): 2.0 min on 16 vCPUs (AMD EPYC).", "r²SCAN relaxation in a fixed cell, 13 runs (9 k-points): from 70 s (96 atoms, 7 steps) to 4.3 min (95 atoms, 16 steps) on 16 vCPUs, summing to 31 min.", "r²SCAN single point, 15 runs (95 atoms, spin-polarised): from 48 s to 1.9 min (both of those: 9 k-points) on 16 vCPUs (AMD EPYC), summing to 20 min.", "r²SCAN single point, 2 runs (12 atoms): 8 s (72 k-points) and 11 s (128 k-points) on 4 vCPUs (AMD EPYC).", "Together these used 14 vCPU-hours.", "Its runs, timed or not, include those on the perfect crystal, but not any shared ones behind its element's energy."]}}